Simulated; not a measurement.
{"formula": "Ti4ZnAl3", "space_group": "P4/mmm", "property": "orbital make-up of the electronic states", "method": {"name": "r²SCAN, with Löwdin's projections of the states", "program": "our DFT code", "known_error": "In our tests on 61 crystals, our DFT code and VASP agreed within 0.05 eV on a centre and 1 point on a share nine times in ten, but another choice of orbitals often changes a share by 10 to 60% of itself, and typically moves a centre by 0.1 eV, or by 0.3 for an early metal's d and 0.7 for a metal's p."}, "notes": ["Our DFT code projects the states on free atoms' orbitals, made orthogonal by Löwdin's method, and our own script averages over energy, so counts and shares are approximate.", "A shell's centre is the mean energy of the middle 80% of its filled states, over all its element's atoms, and its marks are the means around their 10% and 90% points. Its count includes its share of the bonds, so a formally empty shell has one too.", "In our tests against measurement (in arXiv:1505.05245 and arXiv:2007.11150), r²SCAN put the d states of Zn and Cd 1.6 to 3.2 eV too high.", "Energies are from the Fermi level, and states are counted down to −17 eV. A shell may have gaps between its marks, so its centre is a mean and needn't be a level. Weight in a distant band can pull a mark far out, and the centre too.", "Densities of states are of both spins, and are converged to about 5%, except beside narrow peaks and in dips. Those at the Fermi level are averaged over about 0.1 eV, so beside a steep edge they take in its tail.", "The rest of the states lies in shells that aren't named, such as most elements' outer s, or in no orbital, as between the atoms. Most metals' empty p shells aren't projected on, so their neighbours' counts and shares take in part of that weight.", "The remaining notes are on the crystal's structure and ground state.", "r²SCAN can give a metal moments that are too large, or that the real one lacks, and can choose the wrong order."], "caution": "The crystal's structure or ground state is in some doubt; see the notes after the results.", "structure": {"cell": {"a": 2.808, "c": 16.169}, "sites": [["Ti", "2g", 0, 0, 0.1209], ["Ti", "2g", 0, 0, 0.3743], ["Zn", "1c", 0.5, 0.5, 0], ["Al", "1d", 0.5, 0.5, 0.5], ["Al", "2h", 0.5, 0.5, 0.2482]], "relaxed_in": "r²SCAN", "starting_structure": "a calculated one from the Alexandria database"}, "values": {"filled_shells": {"Ti 3d": {"electrons_per_atom": 3.0, "centre_eV": -1.52, "lower_mark_eV": -4.0, "upper_mark_eV": -0.3}, "Zn 3d": {"electrons_per_atom": 9.9, "centre_eV": -7.31, "lower_mark_eV": -7.6, "upper_mark_eV": -7.0}, "Al 3p": {"electrons_per_atom": 2.5, "centre_eV": -3.07, "lower_mark_eV": -6.7, "upper_mark_eV": -1.0}}, "states_at_the_fermi_level_per_eV_per_atom": 0.58, "mean_states_per_eV_per_atom_in_ranges_from_the_fermi_level": {"−1.5 to 0 eV": 0.7, "−0.3 to 0 eV": 0.64, "0 to 0.3 eV": 0.61, "0 to 1.5 eV": 0.77}, "shares_at_the_fermi_level_percent": {"Ti 3d": 79, "Al 3p": 10, "the rest": 11}, "states_at_the_fermi_level_per_eV_per_atom_of_its_element": {"Ti 3d": 0.92, "Zn 3d": 0.014, "Al 3p": 0.16}}, "ground_state": {"method": "r²SCAN", "program": "our DFT code", "energy_above_hull_meV_per_atom": 0, "magnetic_order": "antiferromagnetic", "kind_of_order_is_decided_in_this_method": false}, "notes_on_the_results": {"notes": ["Within 1.5 eV of the Fermi level the density of states, per eV and atom and averaged over about 0.1 eV, is highest (0.98) at the upper end of that range. Within 1.5 eV of the Fermi level it is lowest (0.58) at the Fermi level.", "The remaining notes are on the crystal's structure and ground state.", "The magnetic order is undecided, since the lowest states are too close to rank with confidence."]}, "run_times": {"this_property": ["Our DFT code, r²SCAN single point with density of states, 4 runs (16 atoms, 1,587-point k-mesh for the density of states, spin-polarised): from 66 s (1,083 k-points) to 2.0 min (507 k-points) on 16 vCPUs (AMD EPYC), summing to 5.4 min."]}}